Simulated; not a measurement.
{"formula": "C17H16N2", "space_group": "P-1", "property": "orbital make-up of the electronic states", "method": {"name": "r²SCAN+rVV10, with Löwdin's projections of the states", "program": "our DFT code", "known_error": "In our tests on 61 crystals, our DFT code and VASP agreed within 0.05 eV on a centre and 1 point on a share nine times in ten, but another choice of orbitals often changes a share by 10 to 60% of itself, and typically moves a centre by 0.1 eV, or by 0.3 for an early metal's d and 0.7 for a metal's p."}, "notes": ["Our DFT code projects the states on free atoms' orbitals, made orthogonal by Löwdin's method, and our own script averages over energy, so counts and shares are approximate.", "A shell's centre is the mean energy of the middle 80% of its filled states, over all its element's atoms, and its marks are the means around their 10% and 90% points. Its count includes its share of the bonds, so a formally empty shell has one too.", "What a shell has below the lowest energy that is counted, as in the 2s bands of N, O and F, is left out, so its count can be short.", "Energies are from the valence-band top, and states are counted down to −12 eV. A shell may have gaps between its marks, so its centre is a mean and needn't be a level. Weight in a distant band can pull a mark far out, and the centre too.", "The shares of the highest filled and the lowest empty state are means over any states that are degenerate with them. Those within 0.3 eV can differ, since a flatter band nearby can outweigh that state.", "The rest of the states lies in shells that aren't named, such as most elements' outer s, or in no orbital, as between the atoms.", "The remaining notes are on the crystal's structure and ground state.", "In a crystal of molecules, the gap in r²SCAN+rVV10 was typically 35 to 45% narrower than by G₀W₀ in our tests."], "structure": {"cell": {"a": 7.842, "b": 8.358, "c": 9.931, "alpha": 82.32, "beta": 89.11, "gamma": 79.53}, "sites": [["C", "2i", 0.0334, 0.3086, 0.4294], ["C", "2i", 0.0175, 0.754, 0.6836], ["C", "2i", 0.0449, 0.7225, 0.4459], ["C", "2i", 0.1475, 0.848, 0.6713], ["C", "2i", 0.1803, 0.2139, 0.9666], ["C", "2i", 0.1766, 0.8158, 0.4332], ["C", "2i", 0.1972, 0.3761, 0.9703], ["C", "2i", 0.2272, 0.8778, 0.5472], ["C", "2i", 0.2529, 0.9122, 0.0635], ["C", "2i", 0.2574, 0.8536, 0.3002], ["C", "2i", 0.2729, 0.0882, 0.0575], ["C", "2i", 0.3091, 0.4137, 0.0644], ["C", "2i", 0.3867, 0.1259, 0.152], ["C", "2i", 0.4061, 0.289, 0.1527], ["C", "2i", 0.4272, 0.2543, 0.6216], ["C", "2i", 0.4419, 0.8776, 0.3005], ["C", "2i", 0.4367, 0.4236, 0.6601], ["H", "2i", 0.0059, 0.6752, 0.357], ["H", "2i", 0.0454, 0.269, 0.2197], ["H", "2i", 0.0929, 0.1842, 0.8936], ["H", "2i", 0.1351, 0.3816, 0.42], ["H", "2i", 0.1238, 0.4732, 0.8994], ["H", "2i", 0.1869, 0.9009, 0.7569], ["H", "2i", 0.1715, 0.8971, 0.9796], ["H", "2i", 0.3268, 0.9532, 0.5389], ["H", "2i", 0.3223, 0.5402, 0.0673], ["H", "2i", 0.2998, 0.2226, 0.6435], ["H", "2i", 0.3355, 0.5173, 0.6078], ["H", "2i", 0.3805, 0.8334, 0.0564], ["H", "2i", 0.4188, 0.4244, 0.7693], ["H", "2i", 0.4379, 0.542, 0.3667], ["H", "2i", 0.4488, 0.2552, 0.5122], ["H", "2i", 0.4976, 0.3145, 0.2241], ["N", "2i", 0.1676, 0.8679, 0.1912], ["N", "2i", 0.4936, 0.0045, 0.2375]], "relaxed_in": "r²SCAN+rVV10", "starting_structure": "a measured one from the Crystallography Open Database"}, "values": {"filled_shells": {"C 2p": {"electrons_per_atom": 2.8, "centre_eV": -4.87, "lower_mark_eV": -9.2, "upper_mark_eV": -1.3}, "H 1s": {"electrons_per_atom": 0.7, "centre_eV": -5.5, "lower_mark_eV": -9.7, "upper_mark_eV": -3.1}, "N 2p": {"electrons_per_atom": 3.4, "centre_eV": -3.52, "lower_mark_eV": -8.3, "upper_mark_eV": -0.5}}, "shares_within_0.3_eV_of_the_valence_band_top_percent": {"C 2p": 50, "N 2p": 38, "H 1s": 4, "the rest": 8}, "shares_within_0.3_eV_of_the_conduction_band_bottom_percent": {"C 2p": 56, "N 2p": 37, "H 1s": 2, "the rest": 5}, "shares_of_the_highest_filled_state_percent": {"C 2p": 50, "N 2p": 38, "H 1s": 3, "the rest": 8}, "shares_of_the_lowest_empty_state_percent": {"C 2p": 56, "N 2p": 36, "H 1s": 2, "the rest": 5}}, "ground_state": {"method": "r²SCAN+rVV10", "program": "our DFT code", "energy_above_hull_meV_per_atom": 181, "magnetic_order": "none"}, "notes_on_the_results": {"notes": ["The remaining notes are on the crystal's structure and ground state.", "Its volume ends 7% smaller than in the measured structure from which it began. The calculation leaves out thermal and zero-point expansion."]}, "run_times": {"this_property": ["Our DFT code, r²SCAN+rVV10 single point with density of states (70 atoms, 36 k-points, 336-point k-mesh for the density of states): 6.6 min on 16 vCPUs (Intel Xeon)."]}}